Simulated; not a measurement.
{"formula": "SrZn11Al", "space_group": "C2/m", "property": "relaxed structure and formation energy", "method": {"name": "r²SCAN", "program": "dft", "known_error": "On alloys and other crystals with few anions or none in our tests, it missed measured formation enthalpies by 0.05 eV per atom and volumes by 1.5% on average. Its competing phases and elements may have used any of our builds. Put on one zero, their energies agreed within 0.13 meV per atom in nine of ten, but about one magnetic run in fifty ended in another state."}, "notes": ["A learned potential took the relaxation's first steps, and DFT finished it. No distortion of lower symmetry was looked for, except any that an order of spins or orbitals brings, so the crystal may be unstable against one.", "The hull is built from a list of measured and predicted phases of these elements, in the same method. Most of those were relaxed by a learned potential and then loosely by DFT, which in a few left the potential's cell as it was.", "The states at the Fermi level are averaged over about 0.1 eV.", "A label such as Zn1 counts that element's sites, in the structure's order.", "The formation energy is relative to fcc Sr (ferromagnetic in r²SCAN, unlike the real metal; the moments lower that metal by about 8 meV per Sr atom), hcp Zn and fcc Al.", "Our list of phases has no other structure of this formula, so none was compared."], "structure": {"cell": {"a": 5.213, "b": 12.621, "c": 6.848, "beta": 112.46}, "sites": [["Sr", "2a", 0, 0, 0], ["Zn", "2c", 0, 0, 0.5], ["Zn", "4e", 0.25, 0.25, 0], ["Zn", "8j", 0.1155, 0.3846, 0.2265], ["Zn", "8j", 0.1774, 0.1787, 0.3565], ["Al", "2d", 0, 0.5, 0.5]], "relaxed_in": "r²SCAN", "before_relaxation": {"source": "a calculated one from the Alexandria database", "space_group": "C2/m", "cell": {"a": 5.373, "b": 12.714, "c": 6.908, "beta": 112.67}, "sites": [["Sr", "2a", 0, 0, 0], ["Zn", "2c", 0, 0, 0.5], ["Zn", "4e", 0.25, 0.25, 0], ["Zn", "8j", 0.1122, 0.3866, 0.2231], ["Zn", "8j", 0.1752, 0.1783, 0.3555], ["Al", "2d", 0, 0.5, 0.5]]}}, "values": {"formation_energy_eV_per_atom": -0.139, "energy_above_hull_meV_per_atom": 76, "cohesive_energy_eV_per_atom": 1.8, "band_gap_eV": 0.0, "states_at_fermi_level_per_eV_per_atom": 0.21, "unenhanced_sommerfeld_coefficient_mJ_per_K2_per_mol_of_atoms": 0.49, "density_g_per_cm3": 6.65, "volume_Å3_per_atom": 16.01, "magnetic_order": "none", "dimensions_of_bonding": 3, "is_polar": false, "nearest_neighbours_Å": {"Zn–Zn": 2.56, "Zn–Al": 2.61, "Sr–Zn": 3.19}, "neighbours": {"Sr": "18 Zn at 3.19 to 3.42 Å and 2 Al at 3.42 Å", "Zn1": "8 Zn (4 at 2.60 and 4 at 2.76 Å), 2 Al at 2.61 Å and 2 Sr at 3.42 Å [icosahedron]", "Zn2": "10 Zn at 2.57 to 2.76 Å and 2 Sr at 3.41 Å [icosahedron]", "Zn3": "9 Zn at 2.57 to 2.91 Å, 1 Al at 2.62 Å and 2 Sr at 3.30 and 3.32 Å [distorted icosahedron]", "Zn4": "12 Zn at 2.56 to 3.18 Å, 1 Al at 2.76 Å and 1 Sr at 3.19 Å", "Al": "10 Zn (2 at 2.61, 4 at 2.62 and 4 at 2.76 Å) and 2 Sr at 3.42 Å [icosahedron]"}, "lowest_mixture_of_other_formulas": [{"formula": "Sr4Zn51", "space_group": "R-3", "share_of_atoms": 0.9, "formation_energy_eV_per_atom": -0.219, "structure_is_from": "the Materials Project"}, {"formula": "SrZnAl3", "space_group": "I4mm", "share_of_atoms": 0.057, "formation_energy_eV_per_atom": -0.316, "structure_is_by_analogy": true}, {"formula": "Al", "share_of_atoms": 0.043}], "energy_above_that_mixture_meV_per_atom": 76}, "notes_on_the_results": {"notes": ["No lower state came from starting with parallel spins."]}, "run_times": {"relaxation_and_ground_state": ["The learned potential PET-MAD, first guess at the structure, which DFT may not use (13 atoms): 20 s on 4 vCPUs (AMD EPYC).", "r²SCAN single point, 2 runs (13 atoms): 16 s (48 k-points, spin-polarised) and 21 s (192 k-points, light settings) on 4 vCPUs (AMD EPYC).", "r²SCAN single point, 3 runs (13 atoms): from 11 s to 16 s (both of those: 192 k-points, spin-polarised, light settings) on 16 vCPUs (AMD EPYC), summing to 42 s.", "r²SCAN relaxation, 2 runs (13 atoms, 4 steps): 13 s (240 k-points) and 26 s (450 k-points) on 16 vCPUs (AMD EPYC).", "r²SCAN single point with band energies (13 atoms, 240 k-points, bands at 338 k-points): 18 s on 16 vCPUs (AMD EPYC).", "Together these used 30 vCPU-minutes."]}}